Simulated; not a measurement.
{"formula": "C22H22Ag2N8O6S2", "space_group": "P-1", "property": "spin–orbit splittings at the band edges", "method": {"name": "r²SCAN with spin–orbit coupling", "program": "dft", "known_error": "In our tests on 11 semiconductors with no atom heavier than tellurium, r²SCAN's split-off energies were typically 5% under the measured ones (in Carrier and Wei, arXiv:cond-mat/0403409), while its gaps are usually too narrow, and its spin splittings have had only one test against measurement (Sakano et al., arXiv:1205.3005)."}, "notes": ["The bands, and so the gap, were made self-consistent with spin–orbit coupling, with no atom moved.", "The crystal has an inversion, which with time reversal keeps every level twofold, so no band's spins are split.", "Coordinates of k are in the reciprocal axes of the conventional cell.", "The remaining notes are on the crystal's structure and ground state.", "r²SCAN+rVV10 puts Cu's and Ag's filled d levels too high, so such a compound's gap is typically 0.6 to 1.1 eV too narrow, and can close."], "values": {"r²SCAN_gap_without_the_coupling_eV": 2.88, "r²SCAN_gap_with_the_coupling_eV": 2.87, "valence_top_at": "zone-boundary point k = (0, 0.5, 0.5)", "conduction_bottom_at": "zone-boundary point k = (0, 0.5, 0)", "valence_spin_splitting_meV": 0, "valence_spin_splitting_coefficient_α_eV_Å": 0, "conduction_spin_splitting_meV": 0, "conduction_spin_splitting_coefficient_α_eV_Å": 0}, "structure": {"cell": {"a": 8.431, "b": 8.784, "c": 10.114, "alpha": 63.76, "beta": 77.18, "gamma": 67.69}, "sites": [["Ag", "2i", 0.2237, 0.4576, 0.2207], ["C", "2i", 0.0171, 0.9684, 0.4422], ["C", "2i", 0.1048, 0.092, 0.5798], ["C", "2i", 0.1422, 0.4817, 0.6114], ["C", "2i", 0.1479, 0.2983, 0.8419], ["C", "2i", 0.174, 0.9701, 0.3537], ["C", "2i", 0.2546, 0.0903, 0.4923], ["C", "2i", 0.2295, 0.696, 0.8472], ["C", "2i", 0.2894, 0.0288, 0.379], ["C", "2i", 0.3077, 0.3705, 0.6346], ["C", "2i", 0.3855, 0.6101, 0.7952], ["C", "2i", 0.4325, 0.7583, 0.8979], ["O", "2i", 0.0859, 0.9536, 0.1274], ["O", "2i", 0.2987, 0.6924, 0.2871], ["O", "2i", 0.3706, 0.963, 0.1184], ["N", "2i", 0.0431, 0.4354, 0.7419], ["N", "2i", 0.2622, 0.7892, 0.9111], ["N", "2i", 0.3082, 0.2554, 0.7806], ["N", "2i", 0.4887, 0.3497, 0.1727], ["H", "2i", 0.0793, 0.1388, 0.6674], ["H", "2i", 0.0899, 0.5897, 0.511], ["H", "2i", 0.1125, 0.2249, 0.9553], ["H", "2i", 0.1012, 0.702, 0.841], ["H", "2i", 0.173, 0.8684, 0.9604], ["H", "2i", 0.347, 0.1368, 0.51], ["H", "2i", 0.4073, 0.0294, 0.3099], ["H", "2i", 0.4164, 0.1621, 0.8346], ["H", "2i", 0.4231, 0.3662, 0.5625], ["H", "2i", 0.417, 0.5229, 0.7383], ["H", "2i", 0.4931, 0.8145, 0.9402], ["S", "2i", 0.236, 0.8873, 0.2114]], "relaxed_in": "r²SCAN+rVV10", "starting_structure": "a measured one from the Crystallography Open Database"}, "ground_state": {"method": "r²SCAN+rVV10", "program": "dft", "energy_above_hull_meV_per_atom": 224, "magnetic_order": "none"}, "notes_on_the_results": {"notes": ["Without the coupling, neither edge is a threefold level that lies clear of the other bands, so no split-off energy is given.", "The remaining notes are on the crystal's structure and ground state.", "Its volume ends 7% smaller than in the measured structure from which it began. The calculation leaves out thermal and zero-point expansion."]}, "run_times": {"this_property": ["r²SCAN single point, 2 runs (62 atoms): 7 s (18 k-points) and 17 s (80 k-points) on 16 vCPUs (AMD EPYC).", "r²SCAN single point with band energies, 2 runs (62 atoms, 18 k-points): 23 s (bands at 53 k-points) and 83 s (bands at 96 k-points) on 16 vCPUs.", "r²SCAN+SOC single point with band energies (62 atoms, 18 k-points, with a search for the band edges over many further k-points): 25 s on 16 vCPUs (AMD EPYC).", "Together these used 41 vCPU-minutes."]}}